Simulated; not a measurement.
{"formula": "RbFeCr2O8", "space_group": "Pnma", "property": "band gap and magnetic moments under pressure", "method": {"name": "r²SCAN+U (U = 2.5 eV on Fe and 1 eV on Cr), from cells of slightly less and more volume with the shape and atoms relaxed, at 0 K", "program": "dft", "known_error": "In our tests of r²SCAN on nine mostly stiff crystals without moments, the gap's dE/d ln V was on average 1.0 eV from the measured one and its dE/dP 7 meV per GPa, though a soft crystal's error per GPa can be many times that, and those tests say nothing of a magnet's slopes."}, "notes": ["The remaining notes are on the crystal's structure and ground state.", "In our tests on oxides, the gap in r²SCAN with a U missed measured ones by 0.5 eV on average, and was about as often too wide as too narrow.", "r²SCAN+U can choose the wrong magnetic order, or give one to a crystal that really has none."], "caution": "Some of these results are doubtful; see the notes after them.", "structure": {"cell": {"a": 14.593, "b": 5.467, "c": 8.803}, "sites": [["Rb", "4c", 0.1221, 0.25, 0.0487], ["Fe", "4c", 0.1576, 0.25, 0.506], ["Cr", "4c", 0.3373, 0.25, 0.2545], ["Cr", "4c", 0.4359, 0.25, 0.8155], ["O", "4c", 0.0298, 0.25, 0.5822], ["O", "4c", 0.2862, 0.25, 0.4239], ["O", "4c", 0.4448, 0.25, 0.28], ["O", "4c", 0.4594, 0.25, 0.6379], ["O", "8d", 0.1259, 0.5029, 0.3536], ["O", "8d", 0.1941, 0.5041, 0.6576]], "relaxed_in": "r²SCAN+U (U = 2.5 eV on Fe and 1 eV on Cr)", "starting_structure": "a calculated one from the Materials Project"}, "values": {"gap_slope_with_pressure_meV_per_GPa": 2.2, "gap_slope_with_log_volume_eV": -0.07, "least_direct_gap_slope_with_log_volume_eV": 0.27, "log_moment_slope_with_log_volume": 0.02, "hydrostatic_bulk_modulus_GPa": 30.6}, "ground_state": {"method": "r²SCAN+U", "program": "dft", "energy_above_hull_meV_per_atom": 0, "band_gap_eV": 2.38, "magnetic_order": "antiferromagnetic"}, "notes_on_the_results": {"notes": ["With 2% less and more volume (steps of 0.02 in ln V), and the shape and atoms relaxed, in the same magnetic order, the pressure changes by +0.65 and −0.57 GPa, which is a bulk modulus of 30.6 GPa. Each 1% of volume changes a by 0.51%, b by 0.07% and c by 0.41%.", "The r²SCAN+U gap changes by 0 meV when squeezed and by −3 meV when stretched, so dE/d ln V is −0.07 eV and dE/dP is 2.2 meV per GPa. The two sides differ, so that slope is rough.", "The least direct gap changes by −6 meV when squeezed and by +5 meV when stretched, so its dE/d ln V is 0.27 eV and its dE/dP is −9.0 meV per GPa.", "The integral of the spin density's size, which is 0.41 μB per atom, changes by −0.04% when squeezed and by +0.04% when stretched, so d ln m/d ln V is 0.02.", "A slope of under 1 eV in the volume is within the method's error, so even its sign is unsure."]}, "run_times": {"this_property": ["r²SCAN+U relaxation in a fixed cell, 6 runs (48 atoms, 60 k-points, spin-polarised): from 82 s (3 steps) to 8.7 min (6 steps) on 16 vCPUs, summing to 32 min.", "r²SCAN+U single point with band energies, 3 runs (48 atoms, 60 k-points, spin-polarised): from 67 s (bands at 26 k-points) to 3.5 min (bands at 44 k-points) on 16 vCPUs, summing to 6.5 min.", "Together these used 10 vCPU-hours."]}}